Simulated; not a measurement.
{"property": "binding energies and charge levels of a defect pair", "host": "In₀.₅Ga₀.₅As, with In and Ga in alternate (001) planes (the real alloy is mostly random)", "formula": "InGaAs2", "space_group": "P-4m2", "defect": "S on a site of As next to a vacancy of Ga", "symbol": "S_As–v_Ga", "method": "The defects' values and the gaps are calculated by DFT, and not measured. The main ones are the hybrid HSE06's, with r²SCAN's beside them where those were obtained. The program is the DFT code, a plane-wave PAW code, at 420 eV, with one mean-value k-point in each supercell. In every functional the cell is held at r²SCAN's lattice, and the host's sites and the distances between them are r²SCAN's. At each charge r²SCAN relaxed many starts in the small cell (sites, bonds made or broken, spins and random moves), and the best of those in the main cell. HSE06 then relaxed the best few at the charges that might be stable, with further starts where a carrier might settle on one atom. In the main cell the lowest states' energies add r²SCAN's change from that k-point to a 2×2×2 mesh. Charged cells have Kumagai and Oba's correction (Phys. Rev. B 89, 195205), by our own code, with the static permittivity. Band edges are the perfect crystal's in the same functional, a hybrid's from a coarse mesh plus r²SCAN's change to a fine one, and they aren't shifted to the measured gap. As a check of the size, r²SCAN's lowest structures were relaxed again in the large cell. There is no spin–orbit coupling, dispersion term or vibrational energy. Each run's spin is collinear and fixed. Open shells with no net spin were tried only on dangling bonds in a covalent crystal, or where some moments had turned over by themselves. Holes on separate anions were mostly tried only with parallel spins, so their net spin is undecided.", "known_error": "Against 60 measured levels of pairs, most of them in Si and none a deep one in an oxide, this method's HSE06 missed by 0.09 eV on average and by at most 0.42, so close levels or spins may be in the wrong order, and 14 of the 60 came out metastable or at or beyond a band's edge. Against 18 measured binding energies HSE06 missed by 0.21 eV on average and by at most 0.74, nearly always binding too strongly. Other functionals' values weren't checked against measurements. Levels in wide-gap oxides and nitrides are probably less sure, since they move with the share of exact exchange. The large cell moved about 95% of r²SCAN's levels and bindings by 0.09 eV or less, though it tends to move a layered host's further. Searching 61 defects again, with three times the random moves, found a lower state in HSE06 for 5 of them, by 0.2 to 0.5 eV, and at 7 of 183 stable charges.", "definitions": "The two parts are nearest neighbours of their kinds of site, and an interstitial lies beside its partner or on an atom beside it. A binding energy is the separate parts' energy less the pair's, so it's positive where they attract. At a fixed charge the parts share it in the cheapest way that their counted states allow, which may leave a hole (h⁺) or an electron (e⁻) to the crystal. At a given Fermi level each has its own stable charge, and electrons come and go at that level. A neutral defect is the lowest of its neutral state and its charged ones with their carriers given to the crystal, at the band's edge or self-trapped. Each charge has the lowest sites, shape and spin that were found for it, so a level may join states on unlike sites. Levels are thermodynamic. Stable charges, structures and unlabelled values are HSE06's. A level at or just beyond an edge is of a localised state, and may lie inside the real gap, above all where HSE06's is too narrow. Another functional's values are for the same charges, from its own valence band, and may lie outside its own gap. They're left out where no such state was obtained in it, or its lowest isn't counted. A state isn't counted if a carrier has over 30% of its weight spread on the far half of the atoms, so shallow, hydrogen-like levels are missing, and such a donor or acceptor shows as charged across the gap. Nor is one in which the host breaks down at an extreme charge, by joining its anions with more holes than the parts bring or by further atoms leaving their sites, though most that have a milder charge's shape do count, as do most pairs with v_O at +2. Such states weren't searched in full. A state's energy is its cell's less the perfect cell's, with its electrons exchanged at the valence band's top and no reservoir for its atoms. Its nearest atoms are in Å from its middle. An atom's moment is the spin in its share of the cell, which can be a neighbour's dangling bond's. A small v is a vacancy.", "notes_with_values_in_HSE06_unless_they_name_another_method": ["Some of these results are doubtful; see the notes after them."], "band_gap_eV": {"HSE06": 0.63, "r2SCAN": 0.29}, "binding_energies": {"at_fixed_charge": [{"reaction": "S_As(+1) + v_Ga(-1) → S_As–v_Ga(0)", "binding_eV": {"HSE06": 0.87}}, {"reaction": "S_As(+1) + v_Ga(-2) → S_As–v_Ga(-1)", "binding_eV": {"HSE06": 1.15, "r2SCAN": 1.12, "r2SCAN_in_the_large_cell": 1.06}}, {"reaction": "S_As(+1) + v_Ga(-3) → S_As–v_Ga(-2)", "binding_eV": {"HSE06": 1.34, "r2SCAN": 1.3, "r2SCAN_in_the_large_cell": 1.28}}], "by_fermi_level_in_HSE06": [{"fermi_level": "the valence band's top", "reaction": "S_As(+1) + v_Ga(-1) → S_As–v_Ga(0)", "doubt": "Undecided, since in HSE06 it would move by -0.6 eV with the rearranged states that aren't counted.", "binding_eV": {"HSE06": 0.87}}, {"fermi_level": "mid-gap", "reaction": "S_As(+1) + v_Ga(-1) + e⁻ → S_As–v_Ga(-1)", "binding_eV": {"HSE06": 1.13}}, {"fermi_level": "the conduction band's bottom", "reaction": "S_As(+1) + v_Ga(-3) → S_As–v_Ga(-2)", "binding_eV": {"HSE06": 1.34}}], "between_neutral_defects_in_HSE06": {"binding_eV": {"HSE06": 1.5}, "with_their_carriers_in_the_crystal": ["S_As(+1)", "v_Ga(-1)"]}, "further_apart_in_r2SCAN": {"charge": -2, "about": "Some pairings beyond nearest neighbours, on the nearest pair's kinds of site, each relaxed once at its spin, with no search. A negative energy means that it's bound more strongly.", "pairings": [{"sites_apart_Å": 4.84, "energy_above_the_nearest_pair_eV": {"r2SCAN": 0.61}}, {"sites_apart_Å": 5.01, "energy_above_the_nearest_pair_eV": {"r2SCAN": 0.66}}]}}, "stable_charges_in_HSE06": [0, -1, -2], "charge_transition_levels": [{"transition": "(0/-1)", "above_valence_band_eV": {"HSE06": 0.05}, "below_conduction_band_in_HSE06_eV": 0.58}, {"transition": "(-1/-2)", "above_valence_band_eV": {"HSE06": 0.36, "r2SCAN": 0.23, "r2SCAN_in_the_large_cell": 0.2}, "below_conduction_band_in_HSE06_eV": 0.27}], "parts_alone": {"S_As": {"stable_charges_in_HSE06": [1], "charge_transition_levels": []}, "v_Ga": {"stable_charges_in_HSE06": [-1, -2, -3], "charge_transition_levels": [{"transition": "(-1/-2)", "above_valence_band_eV": {"HSE06": 0.33, "r2SCAN": 0.25, "r2SCAN_in_the_large_cell": 0.21}, "below_conduction_band_in_HSE06_eV": 0.3}, {"transition": "(-2/-3)", "above_valence_band_eV": {"HSE06": 0.55, "r2SCAN": 0.41, "r2SCAN_in_the_large_cell": 0.41}, "below_conduction_band_in_HSE06_eV": 0.08}]}}, "states": [{"method": "HSE06", "charge": 0, "stable_for_fermi_levels_eV": [0.0, 0.05], "net_spin_μB": 0, "structure": "One S lies on a 4-fold site of As, with 1 Ga at 2.35 Å and 2 In at 2.54 Å. A 4-fold site of Ga is empty, 2.71 Å from the S.", "energy_eV": {"HSE06": 7740.726}, "of_which_Kumagai_Oba_correction_eV": 0, "nearest_atoms": ["S -1.14 0.00 -0.73", "As 1.19 1.85 1.85", "As 1.22 -1.89 1.85", "As 3.13 -0.03 -0.43", "Ga -3.05 0.01 0.64", "In -0.99 -2.05 -2.21", "In -1.00 2.06 -2.21"]}, {"method": "HSE06, with r²SCAN's change to the finer mesh in its energy", "charge": -1, "stable_for_fermi_levels_eV": [0.05, 0.36], "net_spin_μB": 1, "structure": "One S lies on a 4-fold site of As, with 1 Ga at 2.36 Å and 2 In at 2.54 Å. A 4-fold site of Ga is empty, 2.71 Å from the S. Its largest moments, in μB, are 0.50 on As.", "energy_eV": {"HSE06": 7740.776}, "of_which_Kumagai_Oba_correction_eV": 0.152, "nearest_atoms": ["S -1.14 0.00 -0.73", "As 1.19 1.87 1.86", "As 1.21 -1.88 1.86", "Ga -3.05 0.00 0.65", "As 3.26 -0.01 -0.55", "In -0.99 -2.05 -2.20", "In -1.00 2.06 -2.20"]}, {"method": "HSE06, with r²SCAN's change to the finer mesh in its energy", "charge": -2, "stable_for_fermi_levels_eV": [0.36, 0.63], "net_spin_μB": 0, "structure": "One S lies on a 4-fold site of As, with 1 Ga at 2.36 Å and 2 In at 2.53 to 2.54 Å. A 4-fold site of Ga is empty, 2.72 Å from the S.", "energy_eV": {"HSE06": 7741.135}, "of_which_Kumagai_Oba_correction_eV": 0.451, "nearest_atoms": ["S 0.00 -1.15 0.73", "As -1.88 1.17 -1.89", "As 1.89 1.17 -1.89", "As 0.00 3.04 0.43", "Ga 0.00 -3.04 -0.67", "In 2.05 -0.96 2.21", "In -2.05 -0.96 2.21"]}], "search": {"charges_tried": [-4, -3, -2, -1, 0, 1, 2], "r2SCAN_relaxations_in_the_small_cell": 362, "r2SCAN_relaxations_in_the_main_cell": 66, "HSE06_relaxations": 5}, "host_crystal": {"lattice": "relaxed in r²SCAN", "primitive_cell_Å": ["4.1527 0.0000 0.0000", "0.0000 4.1527 0.0000", "0.0000 0.0000 5.9236"], "atoms_Å": ["In 0.0000 0.0000 0.0000", "Ga 2.0764 2.0764 2.9618", "As 0.0000 2.0764 1.5987", "As 2.0764 0.0000 4.3249"], "static_permittivity_in_r2SCAN_xx_yy_zz": [13.7, 13.7, 13.3], "supercells": {"small": {"atoms": 64, "nearest_image_Å": 11.7}, "main": {"atoms": 216, "nearest_image_Å": 17.6, "matrix": [[3, -3, 0], [3, 3, 0], [0, 0, 3]], "k_point": [0.23, -0.23, -0.25]}, "large": {"atoms": 408, "nearest_image_Å": 24.2}}}, "notes_on_the_results": {"notes_with_values_in_HSE06_unless_they_name_another_method": ["S_As–v_Ga(0) is at one k-point alone, with no change to the finer mesh.", "v_Ga(-1) has another spin within 0.1 eV, so its spin is undecided.", "In r²SCAN, at some Fermi levels, the atoms of v_Ga are lower as another defect of charge +1, which isn't counted. There: One As lies on a 4-fold site of Ga, with 3 As at 2.48 to 2.51 Å. A 4-fold site of As is empty, 2.41 Å from the As. Of the host's other atoms, these have drawn together: In–In from 4.15 to 3.02 Å.", "v_Ga(+3) has a state in which atoms of the host have joined or left their sites to take the further holes, which isn't counted. It would lie under the less positive charges for a Fermi level below 0.16 eV."]}, "run_times": ["search of many r²SCAN relaxations, four at a time, in the small cell, 12 runs (63 to 64 atoms): 1,482 to 3,239 s each on 16 vCPUs (AMD EPYC).", "r²SCAN relaxation, in the main cell, 69 runs: 7 to 40 s each on one H100.", "HSE06 band edges, in the primitive cell (4 atoms): 13 s on 32 vCPUs (AMD EPYC).", "r²SCAN band edges, in the primitive cell, 2 runs (4 atoms): 5 to 14 s each on 32 vCPUs (AMD EPYC).", "HSE06 relaxation, in the main cell, 6 runs: 20 to 68 s each on one H100.", "r²SCAN single point, in the main cell on 2×2×2 k-points, 11 runs: 12 to 22 s each on one H100.", "r²SCAN single point, in the main cell, 3 runs: 5 to 8 s each on one H100.", "r²SCAN relaxation, in the large cell, 4 runs: 15 to 37 s each on one H100."]}